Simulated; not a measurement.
{"reaction": "MgCp(hmds) → MgCp + hmds", "what": "Loss of hmds from (bis(trimethylsilyl)amido)(cyclopentadienyl)magnesium as a radical, in the gas", "ligands": {"Cp": "cyclopentadienyl", "hmds": "bis(trimethylsilyl)amido"}, "about": "Each species is calculated as one uncharged molecule in vacuum, in its lowest form found, whatever its form in a real solid, liquid or vapour. Molecules are chosen to fill series, and some have never been made.", "series": ["Loss of X from MgCpX as a radical, in the gas", "Loss of hmds from Mg(hmds)Z as a radical, in the gas"], "method": {"program": "The DFT code, in Gaussian basis sets, with all electrons and scalar relativity (X2C).", "structures": "Shapes, conformers and spins were searched with the learned potential OrbMol-v2. The lowest few of each spin were then relaxed in PBE0-D3(BJ), which also gave the harmonic vibrations. That used x2c-TZVPPall on C and H, and the energies' basis on other atoms.", "energies": "Single points on those structures, each with a search for lower electronic states, in x2c-TZVPPall (quadruple zeta from K on) with added diffuse functions, and with no counterpoise correction. Open shells are unrestricted, and so is a singlet where that lowers it. Each species has the spin that is lowest in ωB97M-V, which is the main method. ωB97M(2) is a double hybrid.", "CCSD(T)": "On restricted Hartree–Fock orbitals, in x2c-TZVPPall, plus MP2's change on going to x2c-QZVPPall with added diffuse functions. Hf to Hg instead have cc-pwCVTZ-PP and cc-pwCVQZ-PP, with core potentials. The valence is correlated, with any shells just under it, and the rest is frozen. It isn't extrapolated to a complete basis.", "thermal_terms": "An ideal gas at 1 bar, of rigid rotors with PBE0-D3(BJ)'s unscaled harmonic vibrations. The entropy of modes under about 100 cm⁻¹ is damped by Grimme's formula. Only one conformer counts, so entropies and free energies of floppy molecules are rough. All the methods share these terms, and the spin–orbit shift.", "charges_and_bond_orders": "Intrinsic charges and spin populations come from the DFT code's own form of intrinsic atomic orbitals, and bond orders are Wiberg–Mayer indices in similar orbitals.", "spin_orbit_coupling": "Only degenerate radicals' first-order lowering is counted, from their PBE0 orbitals, or for a free atom from the DFT code's built-in PBE atom."}, "check_against_measurements": "This reaction counts as unchecked, as the check had too few cases like it. On 36 measured main-group bond enthalpies (nearly all to H, halogens or alkyls, and none of them to Ga or In), ωB97M-V is off by a mean of 10 kJ/mol (3.1%), and passes the marks that were set beforehand.", "check_of_the_search": "Of 139 random reactions that were searched again, with 2.5 times the effort and other random starts, 0 of 263 species and 2 of 32 saddles came out over 4 kJ/mol lower. The largest fall in a barrier was 41 kJ/mol (13%). The reaction enthalpies moved by a mean of 0.1 kJ/mol (0.04%). That leaves out 1 whose repeat hadn't ended.", "products_less_reactants": {"enthalpy_at_298_K_kJ_per_mol": {"ωB97M-V": 408.1, "PBE0-D3(BJ)": 381.9, "r²SCAN-D4": 373.5, "ωB97M(2)": 394.3, "CCSD(T)": 408.3}, "agreement": "The 5 values agree on its sign. They span 35 kJ/mol, or 9% of ωB97M-V's.", "its_parts_kJ_per_mol": {"ωB97M-V electronic energy": 415.2, "spin–orbit shift": 0.0, "PBE0-D3(BJ) zero-point energy": -7.3, "heating to 298 K": 0.2}, "PBE0-D3(BJ)_entropy_at_298_K_J_per_mol_K": 180, "ωB97M-V_Gibbs_energy_at_1_bar_kJ_per_mol": {"298 K": 354, "500 K": 315, "700 K": 277}, "D3(BJ)_dispersion's_part_of_PBE0's_value_kJ_per_mol": 25.3}, "the_broken_bond_in_PBE0-D3(BJ)": {"ligand": "hmds", "distances_Å": {"Mg–N": 1.924}, "bond_order": 0.35, "relaxed_force_constant_N_per_m": 227, "ligand's_intrinsic_charge_e": -0.81, "ligand's_Bader_charge_e": -0.86, "electronic_energy_to_part_the_unrelaxed_fragments_kJ_per_mol": 402, "their_relaxation_afterwards_kJ_per_mol": {"the rest": -1, "the ligand": -13}}, "ceilings_on_the_rate": {"method": "A rough ceiling, as no path was searched: the equilibrium constant, times the rate at which the two products would rejoin if every collision of hard spheres 5 Å across did so, and at most kT/h. A barrier to rejoining, a change of spin or the need to line up makes the real rate lower, perhaps by powers of ten. It's the forward rate alone, in the high-pressure limit, so a small molecule at a reactor's pressure can be far slower, and a surface far faster. The rates aren't checked against measurements, and an error of 10 kJ/mol changes one 8-fold at 300 °C. The methods share their entropies, whose error can be tenfold too, and isn't in the spread.", "200 °C": {"log10_of_the_rate_per_s": {"ωB97M-V": -25.7, "PBE0-D3(BJ)": -22.8, "r²SCAN-D4": -21.9, "ωB97M(2)": -24.2, "CCSD(T)": -25.7}, "spread_across_methods_in_powers_of_ten": 3.8, "in_ωB97M-V": {"set_by": "the products' parting", "ΔH_kJ_per_mol": 406, "log10_of_the_prefactor_of_exp(−ΔH/RT)_per_s": 19.1}}, "300 °C": {"log10_of_the_rate_per_s": {"ωB97M-V": -17.8, "PBE0-D3(BJ)": -15.4, "r²SCAN-D4": -14.6, "ωB97M(2)": -16.5, "CCSD(T)": -17.8}, "spread_across_methods_in_powers_of_ten": 3.2, "in_ωB97M-V": {"set_by": "the products' parting", "ΔH_kJ_per_mol": 405, "log10_of_the_prefactor_of_exp(−ΔH/RT)_per_s": 19.1}}, "400 °C": {"log10_of_the_rate_per_s": {"ωB97M-V": -12.3, "PBE0-D3(BJ)": -10.2, "r²SCAN-D4": -9.6, "ωB97M(2)": -11.2, "CCSD(T)": -12.3}, "spread_across_methods_in_powers_of_ten": 2.7, "in_ωB97M-V": {"set_by": "the products' parting", "ΔH_kJ_per_mol": 403, "log10_of_the_prefactor_of_exp(−ΔH/RT)_per_s": 19.0}}}, "species": [{"species": "MgCp(hmds)", "name": "(bis(trimethylsilyl)amido)(cyclopentadienyl)magnesium", "formula": "C11H23MgNSi2", "spin": "singlet", "starts_relaxed": {"by the learned potential": 32, "by DFT, until clearly higher": 2}, "in_PBE0-D3(BJ)": {"bonds_to_the_centre": [{"ligand": "Cp", "count": 1, "binds": "by 5 of its 5 possible donor atoms", "distances_Å": {"Mg–C": [2.306, 2.307, 2.307, 2.308, 2.31]}, "sum_of_those_bonds'_orders": 0.32, "ligand's_intrinsic_charge_e": -0.89}, {"ligand": "hmds", "count": 1, "distances_Å": {"Mg–N": 1.924}, "bond_order": 0.35, "relaxed_force_constant_N_per_m": 227, "ligand's_intrinsic_charge_e": -0.81}], "angles_degrees": {"Cp–Mg–N": [178]}, "centre's_charge_e": {"intrinsic": 1.7, "Bader": 1.7}, "dipole_moment_D": 1.17, "highest_filled_level_eV": -6.44, "orbital_gap_eV": 5.92, "zero_point_energy_kJ_per_mol": 819.1, "entropy_at_298_K_J_per_mol_K": 644, "strongest_harmonic_infrared_bands_[cm⁻¹,km/mol]": [[802, 218], [848, 150], [905, 325], [1034, 611], [1268, 164]], "atoms_Å": "Mg 0.000 0.000 0.000; C -1.212 1.627 -1.097; C -1.973 0.435 -1.112; C -1.258 -0.531 -1.860; C -0.055 0.066 -2.308; C -0.026 1.399 -1.836; H -1.496 2.555 -0.623; H -2.937 0.293 -0.647; H -1.583 -1.538 -2.071; H 0.701 -0.407 -2.916; H 0.753 2.122 -2.024; C 1.902 -3.337 1.919; Si 2.238 -1.546 1.467; C 3.691 -0.952 2.498; C 2.759 -1.522 -0.346; N 0.854 -0.553 1.633; Si 0.180 0.022 3.098; C -1.564 0.643 2.740; C 0.064 -1.307 4.419; C 1.147 1.464 3.814; H 2.784 -3.962 1.754; H 1.085 -3.743 1.317; H 1.616 -3.433 2.969; H 4.573 -1.574 2.327; H 3.950 0.081 2.255; H 3.461 -0.994 3.565; H 3.001 -0.513 -0.692; H 1.985 -1.931 -1.005; H 3.650 -2.137 -0.496; H -2.206 -0.153 2.352; H -1.573 1.467 2.020; H -2.030 1.022 3.653; H -0.511 -2.166 4.066; H 1.055 -1.666 4.709; H -0.421 -0.921 5.319; H 1.205 2.287 3.097; H 2.169 1.169 4.060; H 0.679 1.846 4.725"}}, {"species": "MgCp", "name": "(cyclopentadienyl)magnesium", "formula": "C5H5Mg", "spin": "doublet", "⟨S²⟩_in_ωB97M-V": 0.75, "starts_relaxed": {"by the learned potential": 24, "by DFT, until clearly higher": 1}, "in_PBE0-D3(BJ)": {"bonds_to_the_centre": [{"ligand": "Cp", "count": 1, "binds": "by 5 of its 5 possible donor atoms", "distances_Å": {"Mg–C": [2.349, 2.349, 2.351, 2.352, 2.353]}, "sum_of_those_bonds'_orders": 0.27, "ligand's_intrinsic_charge_e": -0.94}], "centre's_charge_e": {"intrinsic": 0.94, "Bader": 0.89}, "centre's_intrinsic_spin_population": 0.94, "dipole_moment_D": 0.46, "highest_filled_level_eV": -4.89, "orbital_gap_eV": 2.96, "zero_point_energy_kJ_per_mol": 219.4, "entropy_at_298_K_J_per_mol_K": 295, "strongest_harmonic_infrared_bands_[cm⁻¹,km/mol]": [[383, 48], [802, 247], [1033, 30], [1156, 8], [1470, 5]], "atoms_Å": "Mg 0.000 0.000 0.000; C -0.815 2.184 -0.316; C 0.221 2.251 0.643; C 1.426 1.867 0.013; C 1.135 1.562 -1.337; C -0.250 1.758 -1.540; H -1.852 2.436 -0.150; H 0.114 2.563 1.672; H 2.402 1.834 0.474; H 1.850 1.255 -2.087; H -0.779 1.628 -2.472"}}, {"species": "hmds", "name": "bis(trimethylsilyl)aminyl radical", "formula": "C6H18NSi2", "smiles": "C[Si](C)(C)[N][Si](C)(C)C", "spin": "doublet", "⟨S²⟩_in_ωB97M-V": 0.754}], "run_times": ["search over shapes, conformers and spins, with the learned potential OrbMol-v2, 3 runs (11 to 38 atoms): 19 to 388 s each on 4 vCPUs (AMD EPYC, Intel Xeon).", "PBE0-D3(BJ) relaxations and vibrations, in the DFT code (38 atoms): 513 s on 16 vCPUs (AMD EPYC).", "single points in four functionals, with PBE0's charges and bond orders, in the DFT code (38 atoms): 279 s on 16 vCPUs (AMD EPYC).", "PBE0-D3(BJ) relaxations and vibrations, in the DFT code (11 atoms): 46 s on 4 vCPUs (AMD EPYC).", "single points in four functionals, with PBE0's charges and bond orders, in the DFT code (11 atoms): 67 s on 4 vCPUs (AMD EPYC).", "PBE0-D3(BJ) relaxations and vibrations, in the DFT code (27 atoms): 251 s on 8 vCPUs (AMD EPYC).", "single points in four functionals, with PBE0's charges and bond orders, in the DFT code (27 atoms): 218 s on 8 vCPUs (AMD EPYC).", "CCSD(T) in a triple-zeta basis, and MP2 in a quadruple-zeta one, in the DFT code, 2 runs (27 to 38 atoms): 80 to 82 s each on one H200.", "CCSD(T) in a triple-zeta basis, and MP2 in a quadruple-zeta one, in the DFT code (11 atoms): 84 s on 16 vCPUs (AMD EPYC).", "PBE0-D3(BJ) single points of the two unrelaxed fragments, in the DFT code (27 atoms): 16 s on 16 vCPUs (AMD EPYC)."]}